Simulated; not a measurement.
{"formula": "C14H10ClNO6", "space_group": "P-1", "property": "electric field gradients and quadrupole couplings", "method": {"name": "r²SCAN+rVV10", "program": "dft", "known_error": "In our tests on 74 crystals, 83 quadrupole couplings of various elements lay typically 10% from the measured ones, and within 25% four times in five, though small ones can be far off."}, "notes": ["The gradients are for atoms at rest. Vzz is the tensor's principal value of largest size. A coupling is the size of eQVzz/h, for the isotope's tabulated quadrupole moment Q (Stone, IAEA, INDC(NDS)-0833, 2021). A site's number counts its element's sites in the structure's order.", "Our tests had no ²H, and no ¹⁴N in a molecule. Where water or a CH₃, NH₃ or NH₄ group turns, a measured coupling is an average, and can be far smaller.", "The remaining notes are on the crystal's structure and ground state.", "In a crystal of molecules, the gap in r²SCAN+rVV10 was typically 35 to 45% narrower than by G₀W₀ in our tests."], "caution": "Some of these results are doubtful; see the notes after them.", "structure": {"cell": {"a": 6.675, "b": 7.93, "c": 13.359, "alpha": 79.47, "beta": 88.56, "gamma": 66.54}, "sites": [["C", "2i", 0.0125, 0.0039, 0.1556], ["C", "2i", 0.0518, 0.7181, 0.6514], ["C", "2i", 0.0595, 0.5902, 0.7395], ["C", "2i", 0.0928, 0.874, 0.2456], ["C", "2i", 0.137, 0.0976, 0.1089], ["C", "2i", 0.214, 0.7854, 0.6285], ["C", "2i", 0.2461, 0.527, 0.8026], ["C", "2i", 0.3021, 0.8347, 0.2885], ["C", "2i", 0.3447, 0.0615, 0.1503], ["C", "2i", 0.3864, 0.6959, 0.3809], ["C", "2i", 0.3999, 0.7211, 0.6933], ["C", "2i", 0.4115, 0.5896, 0.7781], ["C", "2i", 0.4244, 0.9311, 0.2387], ["C", "2i", 0.4775, 0.6212, 0.0796], ["H", "2i", 0.0465, 0.7032, 0.3514], ["H", "2i", 0.0689, 0.4596, 0.244], ["H", "2i", 0.09, 0.7517, 0.9952], ["H", "2i", 0.1473, 0.9686, 0.8763], ["H", "2i", 0.1958, 0.8873, 0.5597], ["H", "2i", 0.2374, 0.3275, 0.9351], ["H", "2i", 0.3724, 0.4361, 0.5217], ["H", "2i", 0.4144, 0.1007, 0.7291], ["H", "2i", 0.4388, 0.1362, 0.1121], ["H", "2i", 0.4709, 0.2304, 0.3236], ["O", "2i", 0.0344, 0.211, 0.7113], ["O", "2i", 0.0622, 0.2277, 0.0225], ["O", "2i", 0.2803, 0.6064, 0.4243], ["O", "2i", 0.3577, 0.7215, 0.0059], ["O", "2i", 0.4196, 0.3317, 0.583], ["O", "2i", 0.4177, 0.5031, 0.1498], ["N", "2i", 0.3196, 0.3976, 0.8929], ["Cl", "2i", 0.1657, 0.2086, 0.4375]], "relaxed_in": "r²SCAN+rVV10", "starting_structure": "a measured one from the Crystallography Open Database"}, "values": {"sites": {"C1": {"Vzz_1e21_V_per_m2": 0.94, "asymmetry": 0.08}, "C2": {"Vzz_1e21_V_per_m2": -3.24, "asymmetry": 0.88}, "C3": {"Vzz_1e21_V_per_m2": 1.59, "asymmetry": 0.46}, "C4": {"Vzz_1e21_V_per_m2": -3.59, "asymmetry": 0.35}, "C5": {"Vzz_1e21_V_per_m2": -3.95, "asymmetry": 0.18}, "C6": {"Vzz_1e21_V_per_m2": 2.12, "asymmetry": 0.29}, "C7": {"Vzz_1e21_V_per_m2": -2.62, "asymmetry": 0.24}, "C8": {"Vzz_1e21_V_per_m2": -0.72, "asymmetry": 0.11}, "C9": {"Vzz_1e21_V_per_m2": 1.57, "asymmetry": 0.49}, "C10": {"Vzz_1e21_V_per_m2": 3.41, "asymmetry": 0.93}, "C11": {"Vzz_1e21_V_per_m2": 2.42, "asymmetry": 0.29}, "C12": {"Vzz_1e21_V_per_m2": 3.38, "asymmetry": 0.99}, "C13": {"Vzz_1e21_V_per_m2": 3.65, "asymmetry": 0.23}, "C14": {"Vzz_1e21_V_per_m2": -2.31, "asymmetry": 0.24}, "H1": {"Vzz_1e21_V_per_m2": 3.02, "asymmetry": 0.16, "isotope": "2H", "quadrupole_coupling_size_MHz": 0.208, "highest_NQR_line_MHz": 0.165}, "H2": {"Vzz_1e21_V_per_m2": 2.9, "asymmetry": 0.09, "isotope": "2H", "quadrupole_coupling_size_MHz": 0.201, "highest_NQR_line_MHz": 0.155}, "H3": {"Vzz_1e21_V_per_m2": 2.98, "asymmetry": 0.18, "isotope": "2H", "quadrupole_coupling_size_MHz": 0.206, "highest_NQR_line_MHz": 0.164}, "H4": {"Vzz_1e21_V_per_m2": 2.89, "asymmetry": 0.1, "isotope": "2H", "quadrupole_coupling_size_MHz": 0.199, "highest_NQR_line_MHz": 0.154}, "H5": {"Vzz_1e21_V_per_m2": 2.87, "asymmetry": 0.08, "isotope": "2H", "quadrupole_coupling_size_MHz": 0.199, "highest_NQR_line_MHz": 0.153}, "H6": {"Vzz_1e21_V_per_m2": 3.06, "asymmetry": 0.19, "isotope": "2H", "quadrupole_coupling_size_MHz": 0.212, "highest_NQR_line_MHz": 0.169}, "H7": {"Vzz_1e21_V_per_m2": 2.49, "asymmetry": 0.16, "isotope": "2H", "quadrupole_coupling_size_MHz": 0.172, "highest_NQR_line_MHz": 0.136}, "H8": {"Vzz_1e21_V_per_m2": 2.75, "asymmetry": 0.05, "isotope": "2H", "quadrupole_coupling_size_MHz": 0.19, "highest_NQR_line_MHz": 0.145}, "H9": {"Vzz_1e21_V_per_m2": 2.82, "asymmetry": 0.1, "isotope": "2H", "quadrupole_coupling_size_MHz": 0.195, "highest_NQR_line_MHz": 0.151}, "H10": {"Vzz_1e21_V_per_m2": 2.87, "asymmetry": 0.07, "isotope": "2H", "quadrupole_coupling_size_MHz": 0.198, "highest_NQR_line_MHz": 0.152}, "O1": {"Vzz_1e21_V_per_m2": 13.9, "asymmetry": 0.57, "isotope": "17O", "quadrupole_coupling_size_MHz": 8.63, "highest_NQR_line_MHz": 2.45}, "O2": {"Vzz_1e21_V_per_m2": 14.2, "asymmetry": 0.71, "isotope": "17O", "quadrupole_coupling_size_MHz": 8.8, "highest_NQR_line_MHz": 2.44}, "O3": {"Vzz_1e21_V_per_m2": -11.3, "asymmetry": 0.77, "isotope": "17O", "quadrupole_coupling_size_MHz": 6.97, "highest_NQR_line_MHz": 1.92}, "O4": {"Vzz_1e21_V_per_m2": -11.1, "asymmetry": 0.88, "isotope": "17O", "quadrupole_coupling_size_MHz": 6.85, "highest_NQR_line_MHz": 1.85}, "O5": {"Vzz_1e21_V_per_m2": 12.9, "asymmetry": 0.23, "isotope": "17O", "quadrupole_coupling_size_MHz": 7.99, "highest_NQR_line_MHz": 2.37}, "O6": {"Vzz_1e21_V_per_m2": 14.5, "asymmetry": 0.5, "isotope": "17O", "quadrupole_coupling_size_MHz": 8.99, "highest_NQR_line_MHz": 2.58}, "N": {"Vzz_1e21_V_per_m2": -7.37, "asymmetry": 0.31, "isotope": "14N", "quadrupole_coupling_size_MHz": 3.64, "highest_NQR_line_MHz": 3.01}, "Cl": {"Vzz_1e21_V_per_m2": 35.1, "asymmetry": 0.09, "Vzz_axis": "towards a neighbouring C", "isotope": "35Cl", "quadrupole_coupling_size_MHz": 69.3, "highest_NQR_line_MHz": 34.7}}}, "ground_state": {"method": "r²SCAN+rVV10", "program": "dft", "energy_above_hull_meV_per_atom": 209, "magnetic_order": "none"}, "notes_on_the_results": {"notes": ["By Löwdin's projections, Cl's p orbital along the axis of Vzz holds 1.27 electrons, and the two across it 1.93 each on average. These counts move charge from anions to cations, so they compare only between sites with like neighbours, and to about 0.03 electron. In our tests such counts followed large changes of a gradient, but not always those of about 10%.", "Where the asymmetry is near 1, Vzz's sign and axis say little."]}, "run_times": {"this_property": ["r²SCAN+rVV10 single point with electric field gradients (64 atoms, 80 k-points): 40 s on 16 vCPUs (Intel Xeon).", "r²SCAN+rVV10 single point (64 atoms, 80 k-points): 68 s on 16 vCPUs (Intel Xeon).", "Together these used 29 vCPU-minutes."]}}